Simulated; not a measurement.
{"formula": "Ag2HPO4", "space_group": "P3_112", "property": "large polarons", "method": {"name": "r²SCAN, by Fröhlich's model and Feynman's solution of it, from the band masses, the Born charges and the vibrations at Γ", "program": "dft", "known_error": "In our tests on six simple semiconductors and halides, the electrons' coupling lay within 20% of the value that follows from measurements in five (listed by Devreese, arXiv:cond-mat/0004497) and was half of it in CuCl (whose measured phonon we took from memory), and holes, edges of d or f bands and compounds of Pb, Bi or Po weren't tested."}, "notes": ["The remaining notes are on the crystal's structure and ground state.", "r²SCAN puts Cu's and Ag's filled d levels too high, so such a compound's gap is typically 0.8 to 1.5 eV too narrow, and can close."], "caution": "Some of these results are doubtful; see the notes after them.", "values": {"electron_frohlich_coupling": null, "electron_polaron_binding_meV": null, "electron_polaron_mass_m_e": null, "hole_frohlich_coupling": null, "hole_polaron_binding_meV": null, "hole_polaron_mass_m_e": null, "mean_longitudinal_polar_phonon_meV": null}, "structure": {"cell": {"a": 6.319, "c": 8.628}, "sites": [["Ag", "3a", 0.0695, 0.9305, "1/3"], ["Ag", "3a", 0.8003, 0.1997, "1/3"], ["H", "3b", 0.352, 0.648, "5/6"], ["P", "3a", 0.4923, 0.5077, "1/3"], ["O", "6c", 0.1778, 0.4687, 0.8819], ["O", "6c", 0.4065, 0.1466, 0.7466]], "relaxed_in": "r²SCAN", "starting_structure": "a measured one from the Crystallography Open Database"}, "ground_state": {"method": "r²SCAN", "program": "dft", "energy_above_hull_meV_per_atom": 4, "magnetic_order": "none"}, "notes_on_the_results": {"notes": ["A vibration at Γ is imaginary, at 644i cm⁻¹, so the crystal would distort. That vibration's kinetic energy is 68% H and 23% P. The model can't be solved with that vibration. ε∞, which doesn't depend on the vibrations, is 3.50."]}, "run_times": {"this_property": ["r²SCAN DFPT Γ-point phonons, permittivity and Born charges with their ground state (24 atoms, 81 k-points, further k-points of its own for the field's response): 2.0 min on 16 vCPUs (AMD EPYC).", "r²SCAN single point with band energies, 4 runs (24 atoms, 48 k-points): from 15 s (bands at 51 k-points) to 17 s (bands at 70 k-points) on 16 vCPUs (AMD EPYC), summing to 64 s.", "r²SCAN single point with band energies (24 atoms, 48 k-points, bands at 9 k-points): 18 s on 4 vCPUs (AMD EPYC).", "Together these used 50 vCPU-minutes."]}}